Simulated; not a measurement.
{"material": "amorphous SiO₂/largely crystalline HfO₂ with an oxide layer of 75% Zr and 25% Ga", "family": "dipole layers between amorphous silica and largely crystalline hafnia", "design": {"dopant": "Ga", "codopant": "Zr", "share": 75}, "added_cations_1e14_per_cm2": {"Ga": 1.81, "Zr": 5.44}, "method": "Learned potentials made this structure. NEP89 quenched the two films, and PET-MAD relaxed them, and then, with every mass set to 25 u, melted the middle of the stack at 5000 K, held it at 3200 K for 4.5 ps, cooled it to 1400 K in 9 ps and then to 100 K, and relaxed it. r²SCAN at 500 eV (PAW, Γ point, dipole correction) then relaxed it for up to 12 steps, towards 0.12 eV/Å. Atoms tagged 0 stayed where the potentials put them, and those tagged 2 moved as one body. The undoped stacks' and crystalline oxides' values were calculated beforehand in the DFT code, with the same PAW files. A threshold shift is the vacuum step of a blank, which is the same stack with a layer of HfO₂, less this stack's.", "check_against_measurements": "This method missed its check: for six elements, differences between mean shifts were 0.32 V off, where 0.25 was allowed and predicting no change gives 0.44. That supports a large change's direction, and not its size. The other quantities are unchecked. No measured shift was compared for Ga. No measured shift was compared for Zr.", "limits": "There is no silicon channel, gate metal or fixed charge, and the layer was put at the interface by hand. The potentials have no explicit long-range electrostatics. PET-MAD's energies favour large dipoles more than r²SCAN's do, so it probably exaggerates differences between layers. The slab's free faces can set its gap. The melt's height is fixed by an assumed volume for each oxide, which the added thickness mostly repeats.", "note": "This is one small glass. Its step scatters from glass to glass by 0.6 to 1.2 V, depending on the layer, so only the mean of many is a prediction. A state's shares are as the DFT code divides it among the atoms, and another division would give other shares.", "zero_of_the_shifts": "The blank only adds HfO₂ to HfO₂, which should shift nothing, yet its vacuum step lies 0.26 ± 0.05 V from that of the stack with no layer, for an unknown cause. So the zero of these shifts is unsure by about that much, and those from the blank were mostly more negative than the measured ones. This layer's mean shift is negative from the blank and positive from the stack with no layer, so the calculation doesn't show which way it moves a threshold.", "threshold_shift_of_all_cells_V": {"mean": -0.152, "standard_error": 0.068, "cells": 128, "mean_from_the_stack_with_no_layer": 0.113}, "r2SCAN": {"vacuum_step_hafnia_less_silica_eV": -1.636, "slab_gap_eV": 4.158, "highest_filled_state_shares": {"O": 0.95, "Si": 0.0, "Hf": 0.02, "Zr": 0.0, "Ga": 0.02}, "lowest_empty_state_shares": {"O": 0.4, "Si": 0.0, "Hf": 0.6, "Zr": 0.01, "Ga": 0.0}, "threshold_shift_V": 0.116, "largest_force_left_eV_per_angstrom": 0.095, "dopants": {"Ga": {"effective_coordination_number": 3.85, "oxygen_bond_angstrom": 1.842, "share_of_its_oxygens_on_Si": 0.25, "share_of_its_oxygens_on_Hf": 0.88}, "Zr": {"effective_coordination_number": 5.25, "oxygen_bond_angstrom": 2.08, "share_of_its_oxygens_on_Si": 0.34, "share_of_its_oxygens_on_Hf": 0.66}}, "Si_O_Si_bridges": 41, "oxygens_on_one_Si": 14, "O_O_bonds": 0}, "structure_from_the_learned_potentials": {"cell_angstrom": [10.5, 10.5, 29.0], "elements": "O Si O Si O O O Si O O Si Si O O Si Si O Si O Si O O O O O O Si O O Si Si O Si O O O O O O O O O Si O Si Si Si Si O O O O O O O O Si Si O O O O Si Si O O Si O O O O Si O O Hf O Hf O O O O O O O Hf Hf O Hf O O O O O O O O O O O Hf O Hf O O O Hf Hf O Hf O Hf O O O O Hf O O O O O Hf Hf Hf O Hf O Hf O O O O O Hf Hf O Hf Hf Hf O Hf O Hf O O O O O O O Zr O O Zr Zr O O O O Ga O O Zr Ga Zr O Zr", "tags": "10011010111001110001011000111001110010000001100101111000100010110011111012112111111111122212211122222221211122212221212122211111222121122221112211111111111111111111111", "positions_angstrom": [[5.26, 1.772, 12.039], [8.084, 5.656, 6.492], [2.458, 1.23, 7.689], [8.084, 4.561, 13.949], [4.24, 6.219, 9.855], [4.621, 7.228, 5.398], [2.127, 2.956, 9.807], [8.967, 0.831, 7.077], [3.86, 5.27, 12.4], [6.401, 8.706, 10.757], [1.339, 3.3, 11.216], [7.81, 8.662, 6.694], [7.625, 8.585, 8.327], [8.308, 6.884, 10.418], [4.909, 5.57, 11.203], [6.987, 9.477, 9.481], [8.011, 5.58, 8.121], [2.859, 3.557, 5.66], [8.404, 7.239, 6.166], [8.254, 7.694, 14.373], [5.014, 1.647, 7.135], [6.364, 2.059, 18.118], [8.354, 6.034, 14.735], [6.356, 9.006, 6.062], [0.539, 3.223, 7.857], [4.599, 8.04, 7.861], [6.138, 2.669, 11.041], [9.176, 4.418, 9.965], [6.038, 6.519, 11.88], [5.016, 5.669, 5.812], [3.93, 6.607, 8.287], [8.495, 9.934, 10.094], [1.239, 7.398, 9.139], [5.688, 4.205, 10.915], [9.648, 1.973, 6.128], [4.716, 5.544, 7.389], [2.916, 10.009, 11.574], [10.43, 6.488, 8.845], [6.643, 5.344, 5.728], [5.637, 10.237, 8.651], [2.336, 6.854, 8.045], [2.965, 3.714, 7.271], [6.07, 1.26, 8.282], [10.319, 2.752, 11.442], [7.245, 7.496, 11.475], [10.417, 3.417, 6.338], [4.815, 8.59, 6.332], [6.549, 1.004, 16.829], [9.85, 0.458, 8.371], [0.323, 9.948, 11.073], [8.1, 7.908, 12.779], [1.335, 4.879, 11.507], [1.72, 7.546, 10.769], [3.967, 4.629, 5.065], [7.546, 1.38, 7.635], [0.984, 8.976, 8.937], [10.11, 9.926, 9.591], [3.644, 0.997, 6.547], [3.87, 9.921, 6.116], [9.304, 4.615, 6.108], [3.787, 2.576, 14.412], [1.226, 3.705, 5.356], [8.99, 5.879, 9.357], [8.951, 3.612, 11.337], [8.76, 9.914, 6.289], [3.258, 1.998, 5.3], [1.624, 9.061, 11.567], [2.652, 0.158, 14.322], [5.909, 2.192, 9.529], [8.55, 4.776, 12.404], [2.202, 2.434, 12.254], [2.073, 2.758, 8.223], [9.68, 8.148, 15.006], [3.195, 9.122, 22.114], [8.516, 8.872, 18.477], [8.339, 0.004, 19.727], [1.442, 8.008, 22.399], [10.081, 2.18, 18.149], [1.758, 10.424, 19.655], [4.904, 0.05, 19.715], [4.962, 5.28, 19.907], [4.957, 2.604, 20.248], [4.459, 4.593, 16.483], [0.47, 5.713, 14.112], [3.296, 1.209, 19.849], [3.338, 6.658, 19.857], [6.486, 4.32, 14.099], [10.193, 0.094, 23.502], [8.442, 4.192, 23.928], [4.941, 4.192, 23.935], [9.036, 3.353, 14.41], [8.444, 1.386, 23.877], [1.445, 9.446, 23.926], [1.384, 2.532, 16.27], [3.123, 5.928, 14.596], [1.402, 7.42, 20.34], [10.192, 9.122, 22.113], [8.441, 9.444, 23.928], [4.942, 6.635, 23.878], [3.194, 5.342, 23.504], [10.19, 1.345, 21.917], [3.195, 0.091, 23.504], [1.44, 6.636, 23.871], [3.304, 2.32, 18.076], [1.439, 1.388, 23.874], [10.297, 0.959, 19.715], [10.157, 6.478, 19.811], [10.318, 9.784, 18.33], [6.693, 0.092, 23.504], [3.195, 3.872, 22.113], [8.441, 2.756, 22.402], [8.416, 2.493, 20.222], [6.689, 3.873, 22.114], [3.194, 1.345, 21.922], [4.943, 9.443, 23.931], [1.446, 3.589, 18.044], [6.687, 6.596, 21.922], [7.879, 1.527, 16.137], [6.69, 9.124, 22.112], [0.124, 4.649, 19.201], [10.192, 6.594, 21.918], [8.441, 8.007, 22.402], [6.691, 5.341, 23.506], [9.741, 2.22, 15.856], [4.979, 7.732, 20.289], [8.672, 3.874, 18.692], [1.361, 5.175, 16.763], [1.041, 9.409, 14.985], [1.445, 4.194, 23.928], [3.194, 6.595, 21.92], [4.946, 1.386, 23.88], [8.428, 5.347, 20.084], [8.444, 6.633, 23.872], [3.037, 6.431, 16.589], [4.905, 3.872, 18.443], [10.194, 3.87, 22.113], [4.943, 8.005, 22.403], [1.444, 2.756, 22.4], [10.194, 5.342, 23.501], [7.038, 8.378, 15.114], [6.582, 1.056, 19.885], [2.99, 4.984, 18.605], [4.942, 2.755, 22.404], [6.691, 1.347, 21.92], [9.415, 4.284, 16.83], [6.788, 4.642, 18.34], [2.719, 7.737, 18.267], [9.767, 7.206, 17.947], [1.422, 8.402, 13.075], [1.434, 7.636, 15.976], [10.306, 6.164, 15.966], [7.723, 2.556, 11.344], [1.445, 2.43, 20.141], [1.88, 6.187, 12.921], [3.485, 1.112, 12.704], [4.554, 7.635, 16.398], [8.507, 7.868, 20.232], [2.113, 10.157, 16.707], [6.982, 7.507, 18.072], [6.114, 8.359, 16.653], [10.362, 0.467, 15.126], [6.884, 9.983, 17.46], [3.081, 1.347, 15.989], [1.622, 9.206, 18.221], [6.664, 6.355, 19.737], [5.095, 0.902, 16.162], [4.529, 4.408, 14.437]]}, "structure_after_r2SCAN": {"cell_angstrom": [10.5, 10.5, 29.0], "elements": "O Si O Si O O O Si O O Si Si O O Si Si O Si O Si O O O O O O Si O O Si Si O Si O O O O O O O O O Si O Si Si Si Si O O O O O O O O Si Si O O O O Si Si O O Si O O O O Si O O Hf O Hf O O O O O O O Hf Hf O Hf O O O O O O O O O O O Hf O Hf O O O Hf Hf O Hf O Hf O O O O Hf O O O O O Hf Hf Hf O Hf O Hf O O O O O Hf Hf O Hf Hf Hf O Hf O Hf O O O O O O O Zr O O Zr Zr O O O O Ga O O Zr Ga Zr O Zr", "tags": "10011010111001110001011000111001110010000001100101111000100010110011111012112111111111122212211122222221211122212221212122211111222121122221112211111111111111111111111", "positions_angstrom": [[5.262, 1.779, 12.042], [8.084, 5.656, 6.492], [2.458, 1.23, 7.689], [8.092, 4.542, 13.943], [4.237, 6.208, 9.852], [4.621, 7.228, 5.398], [2.139, 2.952, 9.807], [8.967, 0.831, 7.077], [3.867, 5.251, 12.386], [6.414, 8.71, 10.756], [1.346, 3.277, 11.214], [7.81, 8.662, 6.694], [7.625, 8.585, 8.327], [8.319, 6.888, 10.412], [4.915, 5.555, 11.192], [6.992, 9.483, 9.477], [8.011, 5.58, 8.121], [2.859, 3.557, 5.66], [8.404, 7.239, 6.166], [8.261, 7.672, 14.365], [5.014, 1.647, 7.135], [6.36, 2.029, 18.099], [8.36, 6.011, 14.729], [6.356, 9.006, 6.062], [0.539, 3.223, 7.857], [4.599, 8.04, 7.861], [6.143, 2.663, 11.035], [9.176, 4.414, 9.958], [6.04, 6.513, 11.862], [5.016, 5.669, 5.812], [3.93, 6.607, 8.287], [8.5, 9.934, 10.09], [1.238, 7.398, 9.131], [5.703, 4.199, 10.902], [9.648, 1.973, 6.128], [4.716, 5.544, 7.389], [2.922, 9.992, 11.561], [10.43, 6.488, 8.845], [6.643, 5.344, 5.728], [5.637, 10.237, 8.651], [2.336, 6.854, 8.045], [2.965, 3.714, 7.271], [6.07, 1.26, 8.282], [10.324, 2.731, 11.408], [7.248, 7.49, 11.465], [10.417, 3.417, 6.338], [4.815, 8.59, 6.332], [6.546, 0.979, 16.813], [9.85, 0.458, 8.371], [0.325, 9.939, 11.073], [8.1, 7.891, 12.774], [1.342, 4.855, 11.511], [1.722, 7.542, 10.759], [3.967, 4.629, 5.065], [7.546, 1.38, 7.635], [0.984, 8.976, 8.937], [10.112, 9.926, 9.59], [3.644, 0.997, 6.547], [3.87, 9.921, 6.116], [9.304, 4.615, 6.108], [3.771, 2.547, 14.412], [1.226, 3.705, 5.356], [8.994, 5.877, 9.355], [8.957, 3.594, 11.32], [8.76, 9.914, 6.289], [3.258, 1.998, 5.3], [1.625, 9.049, 11.557], [2.648, 0.133, 14.316], [5.903, 2.186, 9.529], [8.569, 4.75, 12.403], [2.196, 2.395, 12.251], [2.073, 2.758, 8.223], [9.687, 8.122, 14.996], [3.197, 9.099, 22.098], [8.517, 8.859, 18.465], [8.337, -0.012, 19.71], [1.445, 7.985, 22.384], [10.07, 2.153, 18.132], [1.77, 10.405, 19.644], [4.91, 0.036, 19.715], [4.969, 5.258, 19.892], [4.958, 2.588, 20.234], [4.462, 4.557, 16.463], [0.484, 5.702, 14.105], [3.303, 1.193, 19.831], [3.345, 6.631, 19.846], [6.494, 4.298, 14.083], [10.195, 0.072, 23.486], [8.444, 4.17, 23.912], [4.943, 4.169, 23.92], [9.042, 3.341, 14.425], [8.447, 1.364, 23.861], [1.447, 9.424, 23.91], [1.38, 2.505, 16.279], [3.119, 5.884, 14.581], [1.404, 7.414, 20.321], [10.194, 9.099, 22.097], [8.444, 9.421, 23.912], [4.944, 6.612, 23.863], [3.196, 5.319, 23.488], [10.192, 1.322, 21.902], [3.197, 0.068, 23.489], [1.442, 6.613, 23.855], [3.312, 2.294, 18.058], [1.441, 1.365, 23.859], [10.299, 0.942, 19.702], [10.161, 6.466, 19.792], [10.324, 9.758, 18.346], [6.695, 0.07, 23.489], [3.197, 3.85, 22.098], [8.443, 2.734, 22.386], [8.417, 2.475, 20.209], [6.691, 3.85, 22.099], [3.197, 1.322, 21.906], [4.945, 9.42, 23.916], [1.449, 3.578, 18.034], [6.69, 6.573, 21.907], [7.881, 1.502, 16.126], [6.692, 9.101, 22.096], [0.134, 4.638, 19.195], [10.194, 6.572, 21.902], [8.444, 7.985, 22.386], [6.693, 5.318, 23.49], [9.746, 2.18, 15.85], [4.977, 7.704, 20.273], [8.678, 3.864, 18.685], [1.376, 5.152, 16.748], [1.048, 9.382, 14.977], [1.448, 4.171, 23.912], [3.196, 6.573, 21.905], [4.948, 1.363, 23.865], [8.436, 5.335, 20.068], [8.446, 6.61, 23.856], [3.04, 6.406, 16.563], [4.91, 3.853, 18.421], [10.196, 3.848, 22.097], [4.945, 7.982, 22.388], [1.446, 2.734, 22.385], [10.196, 5.319, 23.486], [7.039, 8.346, 15.11], [6.587, 1.036, 19.871], [2.995, 4.946, 18.611], [4.944, 2.732, 22.389], [6.693, 1.324, 21.905], [9.436, 4.268, 16.837], [6.789, 4.619, 18.331], [2.729, 7.706, 18.251], [9.765, 7.188, 17.931], [1.425, 8.385, 13.064], [1.445, 7.613, 15.969], [10.311, 6.137, 15.955], [7.728, 2.543, 11.337], [1.448, 2.408, 20.131], [1.887, 6.175, 12.907], [3.497, 1.084, 12.701], [4.576, 7.582, 16.372], [8.521, 7.857, 20.217], [2.105, 10.132, 16.707], [6.981, 7.488, 18.073], [6.118, 8.336, 16.65], [10.377, 0.439, 15.124], [6.888, 9.962, 17.442], [3.075, 1.323, 15.985], [1.626, 9.175, 18.217], [6.667, 6.327, 19.725], [5.096, 0.866, 16.139], [4.531, 4.373, 14.42]]}, "run_times": ["melt and quench of 2 cells with the learned potential PET-MAD, 64 runs (167 atoms): 3,161 to 8,061 s each on 4 vCPUs (AMD EPYC).", "r²SCAN relaxation, 128 runs (167 atoms): 102 to 1,540 s each on 16 vCPUs (AMD EPYC, Intel Xeon).", "HSE06 single point, 4 runs (167 atoms): 429 to 644 s each on 16 vCPUs (AMD EPYC)."]}